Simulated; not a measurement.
{"series": "The residual resistivity of HfAl (CrB type) as it loses its order", "what_changes": "the long-range chemical order, and lastly the lattice", "about": "These values are gathered from the members' own records, and the series may have further members that aren't given here. A pair of members is compared in the methods that have both. The methods disagree on it if two put it in opposite orders, each by more than any stated margin, and it's otherwise too close to tell if one is within that margin. Signs are counted likewise. A percentage is null where the mean size is within the margin. Agreement between methods doesn't show that they're right.", "quantities": [{"quantity": "the residual resistivity, in µΩ·cm", "methods_and_checks": [{"for": ["an order of 0.75", "an order of 0.00"], "about": "The Kubo–Greenwood formula on plane-wave DFT in VASP, with our own extrapolation from an added scattering rate η to none, in three random supercells of about 200 sites, with their atoms at rest after relaxations by a learned potential and then PBEsol. The cells' scatter leaves a value unsure by several per cent or more, in all the methods alike, so close members' order is unsure. We didn't calculate whether a crystal would hold so much disorder. We compared about 680 of our results with about 3 defects for each 100 sites, in PBEsol, with the dilute limit by another method and program, which they needn't match exactly. In hosts with ample carriers, about 530 defects with no spin gave a median of 0.99 times that limit, with four fifths between 0.78 and 1.22 times, and all between 0.3 and 2.5. Another 70 weak scatterers, whose limit is under 5 µΩ·cm, gave 0.8 to 2.3 times, and 34 that were run with spin 0.2 to 1.9. In semimetals and other hosts with few carriers, 46 gave 0.1 to 3.3 times. That leaves out the cases that we call unresolved and ten whose guests lay in another place, and no larger amount was compared. The functionals share these errors, so their spread is no bound on them. This method narrowly passed its lab check on crystals. r²SCAN (or PBEsol, for three with moments) was off by a factor of 1.32 on average, where our limit for passing is 1.35, against the measured residual resistivities of 21 crystals with 2 to 26% of vacancies or solutes. It gave 0.6 to 1.3 times the measured value, but 3.5 times for one nitride whose perfect crystal is unstable. It put in the right order all ten pairs that differ only in amount, and whose measured values differ by over 20%. None had interstitials or exchanged atoms, and none was of NiAl, TiN, Ru, Mo, Rh or Ir."}, {"for": ["amorphous"], "about": "The Kubo–Greenwood formula on plane-wave DFT in VASP, with our own extrapolation from an added scattering rate η to none, in three glasses of about 140 atoms that a learned potential quenched, with their atoms at rest after relaxations by a learned potential and then PBEsol. The cells' scatter leaves a value unsure by several per cent or more, in all the methods alike, so close members' order is unsure. We haven't tested the size of the glass's cell, or the speed of its quench. This method missed its lab check on glasses. r²SCAN (or PBEsol, for one with moments) was off by a factor of 1.5 on average, where our limit for passing is 1.35, against the measured resistivities of 14 amorphous alloys of transition metals with Si, Al or N. It was too low for 12 of them, and sevenfold too low for the richest in Si. It also put two of Ti with Si in the wrong order, among three pairs that differ only in composition. All were of two elements, only one had N, and none had Cu, Ru, Rh, Ir, B, C, O or two transition metals."}], "members": [{"member": "an order of 0.75", "note": "A cell changed its shape by 4%, which a film's surroundings might not allow.", "r²SCAN": 162.0, "PBEsol": 156.0, "LDA": 154.0}, {"member": "an order of 0.00", "note": "In the relaxation up to 63% of a cell's atoms on sites moved by over 0.6 Å, so the lattice has partly rebuilt itself, and the name says only how it began. A cell changed its shape by 12%, which a film's surroundings might not allow.", "r²SCAN": 187.0, "PBEsol": 174.0, "LDA": 171.0}, {"member": "amorphous", "r²SCAN": 199.0, "PBEsol": 187.0, "LDA": 184.0}], "agreement": {"margin": 2.0, "all methods": {"on_each_member's_sign": {"agree": 3, "disagree": 0}, "on_each_pair's_order": {"agree": 3, "disagree": 0}}, "PBEsol against r²SCAN": {"on_each_member's_sign": {"agree": 3, "disagree": 0}, "on_each_pair's_order": {"agree": 3, "disagree": 0}, "mean_difference": -10.3, "mean_absolute_difference_as_percent_of_the_mean_size": 5.7, "mean_absolute_difference_in_changes_between_members_as_percent_of_their_mean_size": 18.9}, "LDA against r²SCAN": {"on_each_member's_sign": {"agree": 3, "disagree": 0}, "on_each_pair's_order": {"agree": 3, "disagree": 0}, "mean_difference": -13.0, "mean_absolute_difference_as_percent_of_the_mean_size": 7.1, "mean_absolute_difference_in_changes_between_members_as_percent_of_their_mean_size": 21.6}}}]}